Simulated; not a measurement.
{"formula": "Tl4MgCl6", "space_group": "R-3c", "property": "electric field gradients and quadrupole couplings", "method": {"name": "r²SCAN+rVV10", "program": "dft", "known_error": "In our tests on 74 crystals, 83 quadrupole couplings of various elements lay typically 10% from the measured ones, and within 25% four times in five, though small ones can be far off."}, "notes": ["The gradients are for atoms at rest. Vzz is the tensor's principal value of largest size. A coupling is the size of eQVzz/h, for the isotope's tabulated quadrupole moment Q (Stone, IAEA, INDC(NDS)-0833, 2021). A site's number counts its element's sites in the structure's order.", "Spin–orbit coupling is left out, which can move the gradients at and beside Tl. In our tests it moved some heavy elements' by next to nothing, and Bi's in Bi₂Se₃ by over half.", "We haven't compared a gradient at Tl1 and Tl2 with measurement, so the known error doesn't cover it.", "The remaining notes are on the crystal's structure and ground state.", "Without spin–orbit coupling, the gap in r²SCAN+rVV10 of a halide of Tl or Pb is typically about 10% too narrow.", "With spin–orbit coupling a gap in r²SCAN+rVV10 is usually too narrow, so it needn't be nearer the real one than the gap without."], "values": {"sites": {"Tl1": {"Vzz_1e21_V_per_m2": -13.0, "asymmetry": 0.0}, "Tl2": {"Vzz_1e21_V_per_m2": -7.24, "asymmetry": 0.09}, "Mg": {"Vzz_1e21_V_per_m2": -0.006, "asymmetry": 0.0, "isotope": "25Mg", "quadrupole_coupling_size_MHz": 0.028, "highest_NQR_line_MHz": 0.008}, "Cl": {"Vzz_1e21_V_per_m2": 2.6, "asymmetry": 0.57, "Vzz_axis": "towards a neighbouring Mg", "isotope": "35Cl", "quadrupole_coupling_size_MHz": 5.14, "highest_NQR_line_MHz": 2.71}}}, "structure": {"cell": {"a": 11.93, "c": 15.256}, "sites": [["Tl", "6a", 0, 0, 0.25], ["Tl", "18e", 0.3719, 0, 0.25], ["Mg", "6b", 0, 0, 0], ["Cl", "36f", 0.0254, 0.1842, 0.4044]], "relaxed_in": "r²SCAN+rVV10", "starting_structure": "a guess, made by putting other elements into another crystal's structure, and relaxing or resizing it with learned potentials"}, "ground_state": {"method": "r²SCAN+rVV10", "program": "dft", "energy_above_hull_meV_per_atom": 18, "magnetic_order": "none"}, "notes_on_the_results": {"notes": ["By Löwdin's projections, Cl's p orbital along the axis of Vzz holds 1.86 electrons, and the two across it 1.84 each on average. These counts move charge from anions to cations, so they compare only between sites with like neighbours, and to about 0.03 electron. In our tests an imbalance of under 0.2 electron followed the gradient poorly."]}, "run_times": {"this_property": ["r²SCAN+rVV10 single point with electric field gradients (22 atoms, 80 k-points): 11 s on 16 vCPUs (Intel Xeon).", "r²SCAN+rVV10 single point (22 atoms, 80 k-points): 18 s on 16 vCPUs (Intel Xeon).", "Together these used 7.7 vCPU-minutes."]}}